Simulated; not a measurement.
{"title": "A matched pair for the selective deposition of Ru: Ru(EtCp)₂, with Et₂S₂ as the inhibitor, on Cu(111) and on SiOCH", "precursor": "Ru(EtCp)₂ [bis(ethylcyclopentadienyl)ruthenium]", "inhibitor": "Et₂S₂ [diethyl disulfide]", "series": ["Selective deposition: Ru(EtCp)₂ [bis(ethylcyclopentadienyl)ruthenium], after each inhibitor, on two surfaces. The first is bare Cu(111), and the second is methylated amorphous SiO₂ (a model of SiOCH), with 2.8 Si–CH₃ and 1.4 OH per nm²"], "method": "Plane-wave PAW DFT, on periodic slabs. Learned potentials quenched any glass and proposed the poses and paths, and r²SCAN+rVV10 refined the lowest, so it gives the structures, bond lengths and charges. The other functionals' energies are single points on those structures, with hybrids only where the slab has a gap. A lower pose or path may exist, and only a few sorts of first reaction were searched. On a layer those were up to three sorts at what is left of the surface, and one attack on the inhibitor.", "known_errors": "Such calculations failed our test of whether they predict a measured selectivity. A kinetic rule, which we fixed beforehand, turned their energies into a call of growth on one surface, on the other, or with no selectivity. It was right for 22 of 50 published cases (44%), where always saying “no selectivity” is right for 25. Of the 25 selective cases it got 6 and had 3 backwards, and it called 9 of the other 25 selective. Where all the functionals agreed it was right for 19 of 38. On 24 further cases it got 11, as does that same guess. This tests the slabs, the energies and that rule together, and says nothing of any one energy's accuracy. The simpler comparisons of rates that are given here weren't tested themselves, and neither they nor the methods' agreement should be read as a forecast of whether or where a film grows. Each surface is one small, ideal patch, which is taken to stay as it is. A rate is that of the most reactive site that was found, however scarce, so a face with few such sites can seem as reactive as one with many. Steps, grain boundaries, dirt, later reactions, the precursor's decomposition in the gas and the growth of nuclei are left out, so a ratio of first steps' rates isn't a film's selectivity. This method's transition states missed our check against measurements: r²SCAN+rVV10 put 18 of 19, mostly of small molecules on silicon and metals, lower against the gas than experiments do, and was off by 0.38 eV on average (76% of their mean size, or 3.7 decades in a rate at 250 °C), and rev-vdW-DF2 by 0.30 eV (59%). A second check judged r²SCAN+rVV10's mean errors by pass marks that we fixed beforehand. Its measurements are mostly of small molecules, and its desorptions mostly of weakly bound ones, near 200 K. The 55 free-energy barriers to desorption from metals were 22% off, mostly too high, which passes, but is no better than guessing one value for all (rev-vdW-DF2 was 30% off, mostly too low, and misses). Without Au and Ag r²SCAN+rVV10's error is 32%, which would miss. The 31 on bare oxides and graphite were 18% off, which passes (rev-vdW-DF2 was 29% off, and misses). The 20 prefactors of desorption were 1.5 decades off, mostly too high, which only just passes, but is no better than guessing one value for all. The 16 free-energy barriers to a first reaction on metals were 26% off, mostly too low, which misses (rev-vdW-DF2 was 26% off, mostly too low, and misses). The 14 free-energy barriers to a layer's decomposition on metals were 51% off, mostly too high, which misses, and is no better than guessing one value for all (rev-vdW-DF2 was 50% off, and misses). The worst was four times too high, in a perfect layer that left its fragments no free site, and 3 more layers gave no value. The 10 chances that a precursor reacts at a collision were 4.2 decades off, too high in 8, which misses, and is no better than guessing one value for all (rev-vdW-DF2 was 4.0 decades off, too high in 8, and misses). About half of those references are our estimates from the dose that saturates a face, whereas the calculation is for its best site. The 12 chances that H₂ or CH₄ reacts at a collision with a metal were 1.6 decades off, too high in 12, which passes (rev-vdW-DF2 was 1.0 decades off, too high in 10, and passes). The 43 full layers' densities were 27% off, which misses. On metals the outcome was right for 42 of 43 molecules that react on heating, and 18 of 27 that leave whole, which misses. Another 5 of its slowest cases hadn't ended. No rate was checked for a precursor of Mo, Ru or Hf, on a native oxide, or for any precursor on a layer. The SiOCH slab may not be in its lowest form. ", "definitions": "Energies are electronic ones, in eV, with no zero-point term. A binding energy, a top and a reaction energy count from the surface and the molecule apart, and are negative where they lie lower. A reaction's top is its highest saddle, or what stands in for one, and its products may lie higher still. Its barrier is that top above the whole molecule's bound state, as it's given. No barrier was searched between that state and the gas or a path's start, so the desorption barrier is taken as the binding's size. A reaction's values are those of the site where its path was followed, and its product may lie lower at another. A table of the fastest reaction's rates takes each method's own fastest at each temperature. But on a layer each reaction's way in from the gas was followed too, and gives the top where it's the harder step. A layer's loss counts from the intact layer, with any co-reactant apart. It's that of one of the better-held molecules, so a weaker one may go sooner, and the last ones later. A method that has no value for it is given r²SCAN+rVV10's in the fates. Those and the uptakes are a freshly dosed layer's, before any co-reactant. A star marks what is bound to the surface, and ·H a molecule or ligand that has taken up a hydrogen.", "rates": {"about": "Rates are by transition-state theory, from each named method's energies on r²SCAN+rVV10's structures, with a value for each temperature. The spread is the range of the methods' logarithms. rev-vdW-DF2 and optB88-vdW are close kin, so their agreement shows little. Gases are ideal, with their translation, rigid rotation, symmetry number and spin. Calculated vibrations are r²SCAN+rVV10's harmonic ones, of the whole molecule and of the surface's light atoms that it engages. A small imaginary one counts as real, and any under 50 cm⁻¹ is raised to that. Estimated vibrations come from a rule of ours, which turns a gas's rigid motions into soft vibrations and is fitted to calculated ones, so their prefactors are only typical ones. On 919 calculated states, most of them outside that fit, it misses the free energy's thermal part by 12% on average (about 13-fold in a rate at 280 °C), and by far more with bulky ligands, so it's shifted to match a like calculated state where there is one. For a bulky precursor that is bonded or reacting on an insulator's layer, that shift instead comes from fits of ours to how tightly its structure is held, made on about 4,000 calculated states. With each face left out in turn, they miss those states' thermal part by 5% on average (about threefold in a rate at 250 °C). They're less sure in the most crowded states, and at a top that is no saddle. On a conductor's layer the same fits are used, and are less sure, since they were made on insulators. They're corrected there by half of their mean miss on the clean face, for that precursor or else for others. Every site is taken to cover 0.2 nm², to match the calculated one, to ignore its neighbours and to trap each molecule that strikes it while it's empty. Desorption follows from that by detailed balance. “At once” marks a constant over kT/h, about 10¹³ s⁻¹, where this theory fails and no spread is given. A reaction's rate is how fast an unreacted site is converted for good, if that were its only reaction. A product can fall back until its by-product leaves, or until a further step uses it up, which is assumed to take a second. Only the time that a site spends unreacted is counted, so a rate can exceed that step's. A layer's group that leaves as a molecule counts as lost only once it's in the gas. An H atom that splits off an arriving molecule on a metal is assumed not to return. The rate includes the wait for a molecule, so it can't exceed the collisions, and methods that all reach that limit may still differ on the barrier. Tunnelling, other conformers and a weakly bound molecule's free gliding are left out, so the spread isn't the whole error. These are single steps on an ideal face, and not rates of growth.", "celsius": [150, 250, 350], "pressures_Pa": {"precursor": 10, "inhibitor": 100}}, "surfaces": {"Cu(111)": {"is": "bare Cu(111)", "work_function_eV": {"r²SCAN+rVV10": 4.93}}, "SiOCH": {"is": "methylated amorphous SiO₂ (a model of SiOCH), with 2.8 Si–CH₃ and 1.4 OH per nm²", "note": "This is one patch of 1.5 nm² of one glass, whose sites differ from each other and from other patches'. It has strained small rings, and hollows about 5 Å deep. Its methyls are all on top, where a real low-k film also has them inside, and often pores.", "slab's_band_edges_from_the_vacuum_eV": {"r²SCAN+rVV10": {"highest_filled": -7.73, "lowest_empty": -1.43}, "HSE06-D3(BJ)": {"highest_filled": -8.57, "lowest_empty": -1.24}}}}, "precursor_on_the_clean_surfaces": {"Cu(111)": {"cell": "0.88 nm², 64 atoms before the gas, 4×4 k-points and 510 eV", "whole_molecule": {"held_by": "no bond or hydrogen bond, going by distances", "shortest_distances_Å": {"its H to the face's Cu": 2.29}, "bader_charge_of_the_bound_molecule_e": -0.06, "binding_energy_eV": {"r²SCAN+rVV10": -1.11, "rev-vdW-DF2": -0.88, "optB88-vdW": -1.16, "spread": "0.28 eV (25%)"}, "vibrations": "calculated", "desorption": {"log10_prefactor_per_second_at_250_C": 16.8, "log10_rate_constant_per_second": {"r²SCAN+rVV10": [4.1, 6.6, 8.2], "rev-vdW-DF2": [6.8, 8.8, 10.0], "optB88-vdW": [3.6, 6.1, 7.8], "spread": [3.2, 2.7, 2.2]}}}, "fastest_reaction_by_r²SCAN+rVV10_at_250_C": {"equation": "Ru(EtCp)₂ → C₁₄H₁₇Ru* + H*, by C–H scission", "doubts": ["Some of these results are doubtful; see the notes after them."], "sort": "scission of one of its C–H bonds", "lengths_at_its_top_Å": {"C–H, parting": 1.61}, "bader_charge_of_the_gas's_atoms_at_its_end_e": -0.65, "barrier_eV": {"r²SCAN+rVV10": 1.07, "rev-vdW-DF2": 1.22, "optB88-vdW": 1.33, "spread": "0.26 eV (24%)"}, "top_eV": {"r²SCAN+rVV10": -0.04, "rev-vdW-DF2": 0.34, "optB88-vdW": 0.17, "spread": "0.38 eV"}, "reaction_energy_eV": {"r²SCAN+rVV10": -1.02, "rev-vdW-DF2": -0.47, "optB88-vdW": -0.62, "spread": "0.55 eV (54%)"}, "vibrations": "calculated and estimated", "log10_prefactor_per_second_at_250_C": 12.4, "notes_on_the_results": {"doubts": ["By r²SCAN+rVV10 at 250 °C its H could return within a second, so its rate holds only if that H is carried off.", "On its path the molecule comes near its periodic image, so the values include that contact."]}}, "log10_rate_of_the_fastest_reaction_per_site_per_second": {"r²SCAN+rVV10": [1.4, 1.3, 1.0], "rev-vdW-DF2": [-2.8, -2.4, -2.1], "optB88-vdW": [-1.5, -0.8, -0.7], "spread": [4.2, 3.7, 3.1]}, "other_reactions": [{"equation": "Ru(EtCp)₂ → Ru(EtCp)* + EtCp*", "doubts": ["Its top is the highest structure on the lowest way through all that DFT's search calculated, and may be no true saddle.", "Some of these results are doubtful; see the notes after them."], "r²SCAN+rVV10": {"reaction_energy_eV": -0.8}, "notes_on_the_results": {"doubts": ["At 250 °C its product mostly falls back.", "On its path the molecule comes near its periodic image, so the values include that contact."]}}]}, "SiOCH": {"cell": "1.45 nm², 109 atoms before the gas, 1×1 k-points and 540 eV", "whole_molecule": {"held_by": "no bond or hydrogen bond, going by distances", "shortest_distances_Å": {"its C to the face's H": 2.1}, "bader_charge_of_the_bound_molecule_e": 0.03, "binding_energy_eV": {"r²SCAN+rVV10": -0.84, "rev-vdW-DF2": -0.77, "optB88-vdW": -1.1, "HSE06-D3(BJ)": -0.97, "ωB97M-V": -0.9, "spread": "0.33 eV (39%)"}, "vibrations": "calculated", "desorption": {"log10_prefactor_per_second_at_250_C": 17.3, "log10_rate_constant_per_second": {"r²SCAN+rVV10": [8.6, 10.3, 11.4], "rev-vdW-DF2": [9.3, 10.9, 11.9], "optB88-vdW": [5.5, 7.8, 9.3], "HSE06-D3(BJ)": [7.0, 9.0, 10.3], "ωB97M-V": [7.8, 9.6, 10.8], "spread": [3.8, 3.1, 2.6]}}}, "fastest_reaction_by_r²SCAN+rVV10_at_250_C": {"equation": "O–H* + Ru(EtCp)₂ → O–Ru(EtCp)* + EtCpH", "doubts": ["Some of these results are doubtful; see the notes after them."], "sort": "exchange of its EtCp with the face's O–H", "lengths_at_its_top_Å": {"O–H, parting": 1.24, "H–C, forming": 1.35, "Ru–O, forming": 2.17}, "barrier_eV": {"r²SCAN+rVV10": 2.02, "rev-vdW-DF2": 1.98, "optB88-vdW": 1.91, "HSE06-D3(BJ)": 2.21, "ωB97M-V": 2.35, "spread": "0.44 eV (22%)"}, "top_eV": {"r²SCAN+rVV10": 1.18, "rev-vdW-DF2": 1.2, "optB88-vdW": 0.81, "HSE06-D3(BJ)": 1.24, "ωB97M-V": 1.44, "spread": "0.63 eV (53%)"}, "reaction_energy_with_the_by_product_in_the_gas_eV": {"r²SCAN+rVV10": 1.98, "rev-vdW-DF2": 1.89, "optB88-vdW": 1.57, "HSE06-D3(BJ)": 1.96, "ωB97M-V": 2.02, "spread": "0.45 eV (23%)"}, "desorption_barrier_of_the_by_product_eV": {"r²SCAN+rVV10": 1.73, "rev-vdW-DF2": 1.62, "optB88-vdW": 1.71, "HSE06-D3(BJ)": 1.57, "ωB97M-V": 1.57, "spread": "0.16 eV (9%)"}, "vibrations": "calculated", "log10_prefactor_per_second_at_250_C": 12.2, "notes_on_the_results": {"doubts": ["A stretch of its way has no located saddle, and a higher one may lie there."]}}, "log10_rate_of_the_fastest_reaction_per_site_per_second": {"r²SCAN+rVV10": [-18.6, -14.5, -11.5], "rev-vdW-DF2": [-17.8, -13.6, -10.9], "optB88-vdW": [-13.9, -10.6, -8.3], "HSE06-D3(BJ)": [-18.7, -14.3, -11.4], "ωB97M-V": [-19.5, -15.1, -12.5], "spread": [5.6, 4.5, 4.2]}}}, "inhibitor_on_the_clean_surfaces": {"Cu(111)": {"cell": "0.88 nm², 64 atoms before the gas, 4×4 k-points and 510 eV", "doubts": ["Some of these results are doubtful; see the notes after them."], "whole_molecule": {"held_by": "2 bonds between its S and the face's Cu", "shortest_distances_Å": {"its S to the face's Cu": 2.32}, "bader_charge_of_the_bound_molecule_e": 0.06, "binding_energy_eV": {"r²SCAN+rVV10": -1.44, "rev-vdW-DF2": -1.13, "optB88-vdW": -1.2, "spread": "0.31 eV (22%)"}, "vibrations": "calculated", "desorption": {"log10_prefactor_per_second_at_250_C": 17.1, "log10_rate_constant_per_second": {"r²SCAN+rVV10": [1.0, 4.1, 6.2], "rev-vdW-DF2": [4.7, 7.1, 8.7], "optB88-vdW": [3.9, 6.5, 8.2], "spread": [3.7, 3.0, 2.5]}}}, "fastest_reaction_by_r²SCAN+rVV10_at_250_C": {"equation": "Et₂S₂ → C₂H₅S* + C₂H₅S* (one of its paths)", "doubts": ["Some of these results are doubtful; see the notes after them."], "sort": "scission of its S–S bond", "lengths_at_its_top_Å": {"S–S, parting": 2.32}, "bader_charge_of_the_gas's_atoms_at_its_end_e": -0.76, "barrier_eV": {"r²SCAN+rVV10": 0.13, "rev-vdW-DF2": 0.16, "optB88-vdW": 0.19, "spread": "0.06 eV (46%)"}, "top_eV": {"r²SCAN+rVV10": -1.31, "rev-vdW-DF2": -0.97, "optB88-vdW": -1.01, "spread": "0.34 eV (26%)"}, "reaction_energy_eV": {"r²SCAN+rVV10": -2.94, "rev-vdW-DF2": -2.29, "optB88-vdW": -2.33, "spread": "0.65 eV (22%)"}, "vibrations": "calculated", "log10_prefactor_per_second_at_250_C": 13.1, "notes_on_the_results": {"doubts": ["On its path the molecule comes near its periodic image, so the values include that contact."]}}, "log10_rate_of_the_fastest_reaction_per_site_per_second": {"r²SCAN+rVV10": [5.4, 5.3, 5.3], "rev-vdW-DF2": [5.4, 5.3, 5.3], "optB88-vdW": [5.4, 5.3, 5.3], "spread": [0.0, 0.0, 0.0]}, "other_reactions": [{"equation": "Et₂S₂ → C₂H₅S* + C₂H₅S* (one of its paths)", "r²SCAN+rVV10": {"reaction_energy_eV": -2.94}}], "notes_on_the_results": {"doubts": ["The bound molecule comes within 2.9 Å of its periodic image, so its energy includes that contact."]}}, "SiOCH": {"cell": "1.45 nm², 109 atoms before the gas, 1×1 k-points and 540 eV", "whole_molecule": {"held_by": "1 hydrogen bond between its S and the face's H", "shortest_distances_Å": {"its S to the face's H": 2.23}, "bader_charge_of_the_bound_molecule_e": 0.06, "binding_energy_eV": {"r²SCAN+rVV10": -0.75, "rev-vdW-DF2": -0.71, "optB88-vdW": -0.96, "HSE06-D3(BJ)": -0.88, "ωB97M-V": -0.8, "spread": "0.25 eV (33%)"}, "vibrations": "calculated", "desorption": {"log10_prefactor_per_second_at_250_C": 17.0, "log10_rate_constant_per_second": {"r²SCAN+rVV10": [9.5, 11.0, 12.0], "rev-vdW-DF2": [10.0, 11.4, 12.3], "optB88-vdW": [7.0, 8.9, 10.2], "HSE06-D3(BJ)": [8.0, 9.7, 10.9], "ωB97M-V": [8.9, 10.5, 11.5], "spread": [3.0, 2.5, 2.1]}}}, "reactions": "None was found, of the sorts that are searched."}}, "inhibitor_layers": {"Cu(111)": {"form": "a layer of C₂H₅S from Et₂S₂, held by S–Cu bonds (Et₂S₂ → 2 C₂H₅S*)", "molecules_in_the_cell": 4, "molecules_per_nm2": 2.7, "height_Å": 5.3, "bonds_to_the_face": {"S–Cu": {"for_each_molecule": 5.5, "mean_Å": 2.31}}, "share_of_the_face_hidden_from_above": 0.95, "widest_opening_from_above_Å": 0.9, "widest_opening_with_one_missing_Å": 2.7, "energy_of_adding_the_first_eV": {"r²SCAN+rVV10": -2.93, "rev-vdW-DF2": -2.27, "optB88-vdW": -2.3, "spread": "0.66 eV (23%)"}, "loss_by_heat": {"equation": "C₂H₅S* → C₂H₅* + S*", "doubts": ["Some of these results are doubtful; see the notes after them."], "top_eV": {"r²SCAN+rVV10": 1.16, "rev-vdW-DF2": 1.14, "optB88-vdW": 1.16, "spread": "0.02 eV (2%)"}, "reaction_energy_eV": {"r²SCAN+rVV10": 0.26, "rev-vdW-DF2": 0.4, "optB88-vdW": 0.43, "spread": "0.17 eV (65%)"}, "vibrations": "calculated and estimated", "log10_rate_of_crossing_its_top_per_molecule_per_second": {"r²SCAN+rVV10": [-0.4, 2.2, 3.9], "rev-vdW-DF2": [-0.1, 2.4, 4.1], "optB88-vdW": [-0.5, 2.1, 3.9], "spread": [0.4, 0.3, 0.2]}, "notes_on_the_results": {"doubts": ["By r²SCAN+rVV10 at 250 °C its product mostly falls back, so its rate of crossing is an upper limit on its decomposing by this path.", "In C₂H₅S* → C₂H₅* + S* nothing was followed to the gas. Its products lie where the path ended, which may be far above their lowest places. So the molecule may decompose nearly as fast as it crosses that top."]}}}, "SiOCH": {"no_layer": "No layer was built, since by r²SCAN+rVV10 the whole molecule leaves within a second even at 100 °C, and no reaction that was found would leave a lasting product within an hour at 1 kPa and up to 400 °C."}}, "precursor_on_a_full_layer": {"Cu(111)": {"note": "These take the layer as given, though r²SCAN+rVV10 doesn't show it to stay at 250 or 350 °C.", "cell": "1.48 nm², with 172 atoms in the slab and its layer, 2×2 k-points and a cutoff of 510 eV", "whole_molecule": {"held_by": "no bond or hydrogen bond, going by distances", "shortest_distances_Å": {"its H to an inhibitor's H": 2.11}, "height_of_its_Ru_above_the_undisturbed_layer's_highest_heavy_atom_Å": 2.7, "bader_charge_of_the_bound_molecule_e": 0.01, "binding_energy_eV": {"r²SCAN+rVV10": -0.73, "rev-vdW-DF2": -0.63, "optB88-vdW": -0.95, "spread": "0.32 eV (44%)"}, "vibrations": "estimated", "desorption": {"log10_prefactor_per_second_at_250_C": 18.2, "log10_rate_constant_per_second": {"r²SCAN+rVV10": [10.8, 12.3, "at once"], "rev-vdW-DF2": [12.0, "at once", "at once"], "optB88-vdW": [8.3, 10.2, 11.5], "spread": [3.7, null, null]}}}, "fastest_reaction_by_r²SCAN+rVV10_at_250_C": {"equation": "Ru(EtCp)₂ → C₁₄H₁₇Ru* + H*, by C–H scission", "doubts": ["Some of these results are doubtful; see the notes after them."], "sort": "scission of one of its C–H bonds", "lengths_at_its_top_Å": {"C–H, parting": 1.83}, "barrier_eV": {"r²SCAN+rVV10": 1.61, "rev-vdW-DF2": 1.73, "optB88-vdW": 1.83, "spread": "0.22 eV (14%)"}, "reaction_energy_eV": {"r²SCAN+rVV10": 0.15, "rev-vdW-DF2": 0.48, "optB88-vdW": 0.29, "spread": "0.33 eV (220%)"}, "vibrations": "estimated", "log10_prefactor_per_second_at_250_C": 12.9, "notes_on_the_results": {"doubts": ["By r²SCAN+rVV10 at 250 °C its H could return within a second, so its rate holds only if that H is carried off.", "The search moved inhibitors by up to 1.8 Å across the face, and the energies include that. No barrier to those moves was calculated, so the layer may block more than this shows."]}}, "log10_rate_of_the_fastest_reaction_per_site_per_second": {"r²SCAN+rVV10": [-10.8, -9.0, -7.8], "rev-vdW-DF2": [-13.4, -11.1, -9.5], "optB88-vdW": [-10.8, -9.1, -7.8], "spread": [2.6, 2.1, 1.7]}}}, "precursor_on_a_layer_with_one_molecule_missing": {"Cu(111)": {"note": "These take the layer as given, though r²SCAN+rVV10 doesn't show it to stay at 250 or 350 °C.", "cell": "1.48 nm², with 156 atoms in the slab and its layer, 2×2 k-points and a cutoff of 510 eV", "doubts": ["Some of these results are doubtful; see the notes after them."], "not_searched": ["The products of scission of its Ru–EtCp bond didn't keep their bonds as DFT relaxed them."], "whole_molecule": {"held_by": "no bond or hydrogen bond, going by distances", "shortest_distances_Å": {"its C to the face's Cu": 2.77}, "height_of_its_Ru_above_the_undisturbed_layer's_highest_heavy_atom_Å": 1.2, "bader_charge_of_the_bound_molecule_e": -0.02, "binding_energy_eV": {"r²SCAN+rVV10": -1.1, "rev-vdW-DF2": -0.92, "optB88-vdW": -1.25, "spread": "0.33 eV (30%)"}, "vibrations": "estimated", "desorption": {"log10_prefactor_per_second_at_250_C": 18.2, "log10_rate_constant_per_second": {"r²SCAN+rVV10": [6.5, 8.7, 10.2], "rev-vdW-DF2": [8.6, 10.5, 11.7], "optB88-vdW": [4.7, 7.3, 9.0], "spread": [3.9, 3.2, 2.7]}}}, "fastest_reaction_by_r²SCAN+rVV10_at_250_C": {"equation": "Ru(EtCp)₂ → C₁₄H₁₇Ru* + H*, by C–H scission", "doubts": ["Some of these results are doubtful; see the notes after them."], "sort": "scission of one of its C–H bonds", "lengths_at_its_top_Å": {"C–H, parting": 1.72}, "barrier_eV": {"r²SCAN+rVV10": 1.19, "rev-vdW-DF2": 1.23, "optB88-vdW": 1.31, "spread": "0.12 eV (10%)"}, "top_eV": {"r²SCAN+rVV10": 0.09, "rev-vdW-DF2": 0.31, "optB88-vdW": 0.06, "spread": "0.25 eV"}, "reaction_energy_eV": {"r²SCAN+rVV10": -0.62, "rev-vdW-DF2": -0.26, "optB88-vdW": -0.48, "spread": "0.36 eV (58%)"}, "vibrations": "estimated", "log10_prefactor_per_second_at_250_C": 13.1, "notes_on_the_results": {"doubts": ["By r²SCAN+rVV10 at 250 °C its H could return within a second, so its rate holds only if that H is carried off.", "Its saddle wasn't followed down to the reactants and the products.", "The search met a form of the layer that lies 0.16 eV below the one that it was given, and its energies count from that.", "The search moved inhibitors by up to 3.2 Å across the face, and the energies include that. No barrier to those moves was calculated, so the layer may block more than this shows."]}}, "log10_rate_of_the_fastest_reaction_per_site_per_second": {"r²SCAN+rVV10": [-1.3, -1.3, -1.2], "rev-vdW-DF2": [-3.8, -3.4, -3.0], "optB88-vdW": [-1.0, -1.0, -1.0], "spread": [2.8, 2.4, 2.0]}, "other_reactions": [{"equation": "[C₂H₅S]* + Ru(EtCp)₂ → EtCp* + [C₂H₅S]Ru(EtCp), where the inhibitor's group is in square brackets", "r²SCAN+rVV10": {"reaction_energy_with_the_by_product_in_the_gas_eV": 2.31}, "notes_on_the_results": {"doubts": ["It rises to its products, with no saddle.", "In the learned potential its products didn't keep the equation's bonds while they lay together on the surface, so only their energy apart is given.", "The search met a form of the layer that lies 0.16 eV below the one that it was given, and its energies count from that."]}}], "notes_on_the_results": {"doubts": ["The search met a form of the layer that lies 0.16 eV below the one that it was given, and its energies count from that.", "The search moved inhibitors by up to 2.0 Å across the face, and the energies include that. No barrier to those moves was calculated, so the layer may block more than this shows."]}}}, "comparison": {"about": "These are calculated steps on ideal slabs, and no forecast of whether or where a film grows, even where the methods agree. A rule that we built on such steps called 22 of 50 published cases of selective deposition rightly (44%), where always saying “no selectivity” gets 25. What follows comes from the same states as the rates above. The precursor's uptake is how often an empty site gains it for at least a second. Where the bound molecule stays that long, every collision is assumed to count, less any that a calculated saddle before that state turns back. Otherwise it's the collisions times the chance of its likeliest reaction that leaves its central atom there. It has a range where a product can fall back or carry that atom off, or where the whole molecule, if it ignored its neighbours, would fill most sites but leaves within a second, as the further step that uses that state up takes a second or no time. Where r²SCAN+rVV10 has a by-product leave within that second, its calculated exit is the further step, and gives no range. By our own criterion the inhibitor stays where a lone molecule takes the layer's form within 100 s at 100 Pa, and then can't return to the gas within a second. A form that loses an H to a metal, or an acidic one to a bare metallic nitride's N or a metal's adsorbed O (whose hop to the metal is assumed), stays instead unless it's over 0.2 eV uphill in free energy, with that H adsorbed or gone as H₂ at 0.1 Pa, and always where we lack the H's energy. The layer is then taken to be complete, unless heat removes one of its molecules, or takes one over the top of a scission on a metal (other than a β hydrogen's), within a second, which may only thin it, and the precursor then has no rate. Nor has it where a form that wouldn't last crosses such a top, or loses one of two fragments other than H, sooner than it returns to the gas. Otherwise, where no form stays the surface is taken to be clean, though a few molecules may still break there, and where only another form does, whose layer wasn't calculated, the precursor has no rate. A layer is full by our own cut-off on what a further molecule gains, and a missing molecule's site is as it was before the inhibitor came. Further bonds, cross-links and reactions of a molecule's leftover ligands are left out, and only a few sorts of loss were searched. A form that has given off a by-product is assumed not to return, though on a hydroxylated oxide it might, by taking a neighbouring OH's proton.", "the_inhibitor's_fate": {"Cu(111)": {"r²SCAN+rVV10": ["stays unless it decomposes", "thins or decomposes", "thins or decomposes"], "rev-vdW-DF2": ["stays unless it decomposes", "thins or decomposes", "thins or decomposes"], "optB88-vdW": ["stays unless it decomposes", "thins or decomposes", "thins or decomposes"]}, "SiOCH": {"r²SCAN+rVV10": ["doesn't stay", "doesn't stay", "doesn't stay"], "rev-vdW-DF2": ["doesn't stay", "doesn't stay", "doesn't stay"], "optB88-vdW": ["doesn't stay", "doesn't stay", "doesn't stay"], "HSE06-D3(BJ)": ["doesn't stay", "doesn't stay", "doesn't stay"], "ωB97M-V": ["doesn't stay", "doesn't stay", "doesn't stay"]}}, "log10_of_the_precursor's_uptake_on_Cu(111)_over_that_on_SiOCH": {"without the inhibitor": {"r²SCAN+rVV10": ["16.4 to 22.8", 15.8, 12.6], "rev-vdW-DF2": ["12.1 to 15.0", 11.2, 8.9], "optB88-vdW": ["9.4 to 18.1", 9.8, 7.6], "spread": [7.8, 6.0, 5.0]}}, "at_250_C": {"the inhibitor": "By r²SCAN+rVV10, on Cu(111) the inhibitor thins or decomposes, and on SiOCH it doesn't stay. On Cu(111) heat breaks up a better-held molecule of the layer in very roughly 10^-2 s (C₂H₅S* → C₂H₅* + S*, +0.3 eV), though its fragments may rejoin. What that leaves can differ from the calculated gap.", "without the inhibitor": "By r²SCAN+rVV10, on Cu(111) the precursor is taken up by reacting (Ru(EtCp)₂ → C₁₄H₁₇Ru* + H*, by C–H scission), at about 10^1 s⁻¹. On Cu(111) that holds only if the H that it loses doesn't return. On SiOCH the precursor is taken up by reacting (O–H* + Ru(EtCp)₂ → O–Ru(EtCp)* + EtCpH), at under 10^-10 s⁻¹. On SiOCH part of that reaction's way has no calculated top, so the rate may be too high. Its calculated uptake is at least tenfold faster on Cu(111) by all 3 methods."}}, "run_times": {"about": "Measured hours of all the calculations that this pair draws on, most of which other records share. A card is a GPU.", "programs": ["dft", "dft", "PET-MAD-S 1.6.0", "simple-dftd3 1.7"], "r²SCAN+rVV10": {"core_hours": 1669.38, "card_hours": 0.04}, "rev-vdW-DF2": {"core_hours": 175.38}, "optB88-vdW": {"core_hours": 184.62}, "HSE06-D3(BJ)": {"core_hours": 1.24, "card_hours": 0.03}, "ωB97M-V": {"core_hours": 4.19, "card_hours": 0.08}, "searches, and other runs": {"core_hours": 538.82, "card_hours": 0.16}}}